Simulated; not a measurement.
{"property": "binding of a point defect to a dislocation", "host": "ZnO", "host_structure": "wurtzite", "dislocation": "threading screw (c-type) dislocation", "burgers_vector": "[0001], 5.21 Å long", "line": "[0001]", "form": "a bonding from a further search", "defect": "N in place of O", "series": ["Substitutes for O, and its vacancy, at the threading screw (c-type) dislocation in ZnO, by defect", "N in place of O at the dislocations of ZnO, by dislocation"], "definition": "The defect's energy in the perfect crystal less that at its best place found at the core, each over the same cell without it, so that a positive value means attraction. The defect is defined by the atoms added and removed, and may take any shape. The main value has the Fermi level at the middle of each method's own gap, and on each side the charge that HSE06 makes stable there, among those found. The cores' own bands keep their filling.", "cell": "A periodic cell of 672 atoms, 10.4 Å long along the line, has two straight dislocations of opposite sign. Each lies 19 Å from the nearest other, and the cell was strained to cancel its mean stress, except along the line. One dislocation takes the defect.", "method": "Plane-wave PAW DFT in our DFT code, at 0 K, with no vibrations or spin–orbit coupling. Every run has a cutoff of 330 eV (the middle of its fade, and below the program's default for many elements) and Gaussian smearing of 0.01 eV. r²SCAN relaxed the structures, at its own lattice. The values in HSE06 and a dielectric-dependent r²SCAN hybrid (23.0% exact exchange, which is 1/ε∞ in r²SCAN) are single points on those. Each supercell's energy follows our DFT code's search for lower electronic states, magnetic ones included. The reference is a perfect supercell of 672 atoms with the same length along the line. Forces are under 0.02 eV/Å, at the k-point (¼, ¼, ¼). Charged cells have Kumagai and Oba's correction, with r²SCAN's static permittivity (a mean of 9.1), and the two cells are aligned by the potential at the atoms farthest from the cores. A charge counts only where our own test finds its carriers bound to the defect, and not spread through the cell or along a core. A carrier that only a hybrid's own relaxation would trap is missed.", "search": "At the core the learned potential PET-MAD made 62 relaxations, from unlike sites and from random leaps. At each charge of the main search another learned potential relaxed 42 starts. DFT relaxed 34 structures: the lowest of those and some sites picked for their strain or bonding, and at other charges its own lowest and some with a bond opened. The perfect crystal was searched likewise, with 14 in DFT, some from forms that were found in another supercell.", "known_errors": "This kind of calculation missed its small check against measurements. In Si, r²SCAN binds neutral O 44% and neutral B 90% more strongly than measured, and neutral Au 53% more weakly, though measurements average over sites. A weaker check of sites, mostly against images of nitride alloys, passed with 9 of 10: in eight cases in GaN, AlN and diamond (four from one experiment) r²SCAN puts the solute on the observed side of the core, as its size alone would, and in GaN it picks the dislocation that gathers more Al, but not the one that gathers more Mg. Binding energies in other hosts, and the charge levels, are unchecked. In 15 repeats, a cell with 1.8 times the atoms changed r²SCAN's binding by 0.025 eV (3%) on average, and by up to 0.08 eV (20%) for a charged dopant in GaAs. In 5, a longer line changed it by 0.016 eV (1%) on average. In 29 random cases, two searches from different seeds, one twice as wide and neither with exchanges of atoms, gave main values within 0.05 eV in 25. For a vacancy and an interstitial in SiC they differed by 0.6 and 0.7 eV (19 and 66%). In 6 cases the energy at some charge differed by over 0.1 eV, so the other charges and the levels are less sure. On 67 bindings in 14 semiconductors, r²SCAN in VASP differed by 0.024 eV (2%) on average, and at most by 0.18 eV (43%), for Cu in InP. That leaves out five in which VASP ended in another spin state, and those in which it gave no value. In 58 tests of r²SCAN, PBEsol and RPBE on small cells, these settings gave forces within 0.5% of those at 600 eV with the default cores.", "charge": {"at_the_core": 2, "in_the_perfect_crystal": 0}, "binding_energy_eV": {"r²SCAN": 1.22, "HSE06": 2.12, "dielectric-dependent r²SCAN hybrid": 1.97}, "by_charge": {"+3": {"r²SCAN at the core": "1 O at 1.27 Å, 2.0 μB, but not stable while the clean core is neutral, so the core itself may hold these carriers", "r²SCAN in the perfect crystal": "1 O at 1.26 Å, 2.0 μB, and metastable, as freeing carriers to a band gains 1.71 eV"}, "+2": {"r²SCAN at the core": "1 O at 1.36 Å, 1.0 μB", "r²SCAN in the perfect crystal": "1 O + 1 Zn at 1.39–1.93 Å, 1.0 μB, and metastable, as freeing carriers to a band gains 1.53 eV"}, "+1": {"r²SCAN at the core": "1 O + 1 Zn at 1.49–1.94 Å, 0.0 μB", "r²SCAN in the perfect crystal": "4 Zn at 1.95–1.97 Å, 1.9 μB", "binding_eV": {"r²SCAN": 1.74, "HSE06": 3.01}}, "0": {"r²SCAN at the core": "4 Zn at 1.90–2.07 Å, 1.0 μB", "r²SCAN in the perfect crystal": "4 Zn at 1.95–1.96 Å, 1.0 μB", "binding_eV": {"r²SCAN": 0.75, "HSE06": 0.88}}, "−1": {"r²SCAN at the core": "4 Zn at 1.85–2.02 Å, 0.0 μB", "r²SCAN in the perfect crystal": "4 Zn at 1.91 Å, 0.0 μB", "binding_eV": {"r²SCAN": 0.57, "HSE06": 0.61}}}, "charge_levels": {"about": "Transitions between the charges that count, in eV above the perfect crystal's valence edge, so with no shallow, hydrogen-like ones. HSE06 has only the charges that r²SCAN makes stable, or nearly so, in or near its gap, at the core or in the crystal. The core's are given only within the window in which the clean core stays neutral, as judged by the clean array's bands and by opening or forming a bond to trap two carriers, with like trials of one. Here it's narrowed by a deeper trap, which separate runs found by relaxing a guest's charged form without the guest.", "r²SCAN": {"crystal's_gap": 1.26, "in_the_perfect_crystal": {"0/−1": 0.63}, "window": [0.1, 1.17], "at_the_core": {"+2/+1": 0.75, "+1/−1": 0.9}, "binding_eV_with_the_Fermi_level_at_the_window's_ends": [2.28, 0.57]}, "HSE06": {"crystal's_gap": 2.54, "in_the_perfect_crystal": {"+3/0": 0.4, "0/−1": 1.38}, "window": [0.81, 2.42], "at_the_core": {"+2/+1": 1.64, "+1/−1": 1.9}, "binding_eV_with_the_Fermi_level_at_the_window's_ends": [3.04, 0.61]}}, "by_place": {"about": "r²SCAN's binding at each unlike place that it relaxed, with the charge −1 there and in the perfect crystal. It leaves out 2 where the defect didn't hold that charge or the other dislocation changed, which may be lower.", "columns": ["x from the core's middle (Å)", "y", "the clean site's volume (% over the crystal's)", "nearest atoms", "binding (eV)"], "rows": [[1.6, -1.6, 3.6, "4 Zn at 1.85–2.02 Å", 0.57], [0.9, 1.7, 17.6, "5 Zn at 2.03–2.19 Å", 0.42], [0.1, -1.1, -3.3, "4 Zn at 1.86–2.00 Å", 0.21], [-8.1, 9.3, 0.0, "4 Zn at 1.91–1.92 Å", 0.02, "between the dislocations"], [0.0, -0.9, 2.6, "5 Zn at 1.93–2.04 Å", 0.0], [-1.7, -2.0, -7.3, "4 Zn at 1.88–1.95 Å", -0.26]]}, "structures_in_r²SCAN": {"about": "Of the main states. Atoms are given in Å from the guest, with z along the line, and at the core y normal to {1-100}. The crystal's nearest neighbours are 1.97 Å apart. A Löwdin charge depends on its basis, and suits only a comparison of the two places.", "clean_core": {"period_ang": 10.42, "in_10.42_ang_of_line": {"rings_of_3_4_5_or_7_atoms": {"4": 4}, "atoms_without_their_four_usual_neighbours": {"O bonded to 3 Zn": 2, "Zn bonded to 3 O": 2}}, "shortest_and_longest_bonds_ang": {"Zn–O": [1.87, 2.15]}, "least_and_greatest_bond_angle_deg": [79, 162]}, "at_the_core": {"ang_from_the_core's_middle": 0.4, "clean_site's_Voronoi_volume_percent_over_the_crystal's": -3.3, "clean_site's_neighbours": {"Zn": 4}, "electron's_potential_energy_at_the_clean_site_over_the_far_atoms'_eV": -0.05, "ang_off_its_site": 0.86, "host_atoms_that_moved_over_0.3_bonds": 2, "Lowdin_charge_e": -0.67, "moment_added_to_the_cell_muB": 1.0, "guest's_Hirshfeld_moment_muB": 0.5, "charge_correction_eV": 0.21, "atoms": ["N 0.00 0.00 0.00", "O 0.96 0.18 0.94", "Zn 0.35 1.39 -1.40", "Zn -1.40 -1.41 0.64", "Zn 0.13 -1.24 -1.72", "O 1.97 -1.59 -1.25", "O -1.38 2.19 -1.46", "Zn 2.08 2.01 0.84", "Zn 1.68 -1.44 2.11", "O -2.97 -0.64 -0.35", "O -1.07 -1.49 2.58", "Zn -2.89 1.29 -0.32", "O -1.59 -1.80 -2.32", "Zn 3.39 -0.73 -0.10"]}, "in_the_perfect_crystal": {"nearest_atoms": "4 Zn at 1.95–1.96 Å", "ang_off_its_site": 0.0, "host_atoms_that_moved_over_0.3_bonds": 0, "Lowdin_charge_e": -1.4, "moment_added_to_the_cell_muB": 1.0, "guest's_Hirshfeld_moment_muB": 0.48, "relaxation_volume_from_the_cell's_pressure_ang3": 0.2, "atoms": ["N 0.00 0.00 0.00", "Zn -0.06 -1.86 0.59", "Zn 1.58 0.99 0.59", "Zn -1.58 0.92 0.70", "Zn 0.06 -0.03 -1.96", "O -1.57 0.91 -2.58", "O 1.62 0.95 2.58", "O -0.01 -1.87 2.58", "O -3.21 0.01 0.02", "O 3.21 0.02 0.00", "Zn 0.00 0.00 3.21", "O -1.61 2.78 0.02", "O 1.59 -2.80 0.00", "O 0.00 -1.89 -2.64", "O 1.64 0.95 -2.64", "O -1.64 0.95 2.66", "O -1.65 -2.85 -0.01", "O 1.64 2.86 -0.01"]}}, "run_times": ["r²SCAN relaxation of the host alone in the dipole's cell, with a search for lower electronic states, in our DFT code (672 atoms): 1,068 s on 32 vCPUs (AMD EPYC).", "a search of a defect's sites and shapes, with the learned potential PET-MAD, 2 runs (672 atoms): 179 to 320 s each on 16 vCPUs (AMD EPYC).", "r²SCAN relaxation of the defect in the dipole's cell, with a search for lower electronic states, in our DFT code, 24 runs (672 atoms): 962 to 14,031 s each on 32 vCPUs (AMD EPYC, Intel Xeon).", "relaxations with a learned potential, and not DFT, 10 runs (672 atoms): 5 to 38 s each on one shared H100.", "r²SCAN relaxation of the defect in the dipole's cell, with a search for lower electronic states, in our DFT code, 10 runs (672 atoms): 56 to 423 s each on one H100.", "r²SCAN relaxation of the host after the guest has left, in the dipole's cell, with a search for lower electronic states, in our DFT code, 7 runs (672 atoms): 41 to 71 s each on one H100.", "HSE06 single point of the defect in the dipole's cell, with a search for lower electronic states, in our DFT code, 5 runs (672 atoms): 86 to 284 s each on one H100.", "HSE06 single point of the host alone in the dipole's cell, with a search for lower electronic states, in our DFT code (672 atoms): 81 s on one H200.", "r²SCAN relaxation of carriers that the clean core traps, in the dipole's cell, with a search for lower electronic states, in our DFT code, 2 runs (672 atoms): 901 to 4,729 s each on 32 vCPUs (AMD EPYC).", "r²SCAN relaxation of carriers that the clean core traps, in the dipole's cell, with a search for lower electronic states, in our DFT code, 7 runs (672 atoms): 38 to 135 s each on one H100.", "HSE06 single point of carriers that the clean core traps, in the dipole's cell, with a search for lower electronic states, in our DFT code (672 atoms): 85 s on one H100.", "dielectric-dependent r²SCAN hybrid single point of the defect in the dipole's cell, with a search for lower electronic states, in our DFT code (672 atoms): 130 s on one H100.", "dielectric-dependent r²SCAN hybrid single point of the host alone in the dipole's cell, with a search for lower electronic states, in our DFT code (672 atoms): 113 s on one H100.", "r²SCAN relaxation of the host alone in the perfect supercell, with a search for lower electronic states, in our DFT code (672 atoms): 620 s on 32 vCPUs (AMD EPYC).", "r²SCAN relaxation of the defect in the perfect supercell, with a search for lower electronic states, in our DFT code, 6 runs (672 atoms): 725 to 10,427 s each on 32 vCPUs (AMD EPYC).", "r²SCAN relaxation of the defect in the perfect supercell, with a search for lower electronic states, in our DFT code, 8 runs (672 atoms): 51 to 224 s each on one H100.", "HSE06 single point of the defect in the perfect supercell, with a search for lower electronic states, in our DFT code, 2 runs (672 atoms): 160 to 237 s each on one H100.", "HSE06 single point of the host alone in the perfect supercell, with a search for lower electronic states, in our DFT code (672 atoms): 86 s on one H200.", "HSE06 single point of the defect in the perfect supercell, with a search for lower electronic states, in our DFT code, 2 runs (672 atoms): 85 to 139 s each on one H200.", "dielectric-dependent r²SCAN hybrid single point of the defect in the perfect supercell, with a search for lower electronic states, in our DFT code (672 atoms): 251 s on one H200.", "dielectric-dependent r²SCAN hybrid single point of the host alone in the perfect supercell, with a search for lower electronic states, in our DFT code (672 atoms): 106 s on one H200."]}